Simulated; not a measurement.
{"formula": "SrAl2", "space_group": "Fd-3m", "property": "plasma frequency and Fermi velocity", "method": {"name": "r²SCAN", "program": "The DFT code and BoltzTraP2 26.3.1", "known_error": "In our tests on 28 metals, its plasma frequencies missed the measured ones by 13% in the median and were mostly too high, most of all in the magnets Fe and FeSn, at 1.7 and 2.6 times the measured."}, "notes": ["BoltzTraP2 interpolated the bands from 56 irreducible k-points. The sums over the Fermi surface are at 300 K, without spin–orbit coupling. The plasma frequency is Drude's, unscreened. All electrons are taken to have one mean free path λ, which isn't calculated. Correlations that make electrons heavier are left out.", "The remaining notes are on the crystal's structure and ground state.", "A real form can lie above another if it is made at high pressure or temperature. DFT can also misrank two forms, as r²SCAN puts rutile above anatase, and hcp Co above bcc."], "caution": "The crystal's structure or ground state is in some doubt; see the notes after the results.", "structure": {"origin_choice": 2, "cell": {"a": 8.262}, "sites": [["Sr", "8a", 0.125, 0.125, 0.125], ["Al", "16d", 0.5, 0.5, 0.5]], "relaxed_in": "r²SCAN", "starting_structure": "a calculated one from the Materials Project"}, "values": {"plasma_frequency_eV": 5.39, "rms_fermi_velocity_1e5_m_per_s": 7.76, "resistivity_times_mean_free_path_1e-16_ohm_m2": 13.4}, "ground_state": {"method": "r²SCAN", "program": "dft", "energy_above_hull_meV_per_atom": 16, "magnetic_order": "none"}, "notes_on_the_results": {"notes": ["On their own k-mesh, these sums have 0.43 states per eV and atom at the Fermi level.", "The remaining notes are on the crystal's structure and ground state.", "The crystal lies 16 meV per atom above another structure of this formula, one from the Materials Project in space group Imma."]}, "run_times": {"this_property": ["r²SCAN single point with band energies, 2 runs (6 atoms, 7×7×7 k-mesh): 5 s (bands at 29 k-points) and 7 s (bands at 56 k-points) on 4 vCPUs (AMD EPYC).", "r²SCAN single point with band energies (6 atoms, 7×7×7 k-mesh, bands at 320 k-points): 8 s on 16 vCPUs (AMD EPYC).", "BoltzTraP2, band interpolation and Boltzmann transport, 2 runs (6 atoms, 4 bands): 9 s (29 irreducible k-points) and 10 s (56 irreducible k-points) on 4 vCPUs (AMD EPYC).", "Together these used 4.2 vCPU-minutes."]}}